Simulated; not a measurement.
{"film": "amorphous In–Ga–Zn oxide (In:Ga:Zn = 1:1:2)", "defect": "an oxygen vacancy", "method": "Plane-wave PAW DFT in VASP 6.6.1, with the potentials In_d, Ga_d_GW, Zn, O and H, at 450 eV, in a periodic amorphous cell of about 72 metal atoms, made self-consistent at the one k-point (¼, ¼, ¼). Each run begins with a rough one in PBEsol, which in a charged cell gives a BRMIX warning, as it starts from neutral atoms. Every run is a single point at a structure that r²SCAN relaxed in our DFT code, in a cell that a learned potential had quenched. A defect's structure is a minimum from a search about one site. It needn't be the lowest there, nor its charge the stable one. The cell has one defect for about 100 O, and a uniform background cancels any charge. Its O are matched to the perfect film's by the least movement, which also names any vacant site, and a distance from the defect is from the nearest of that site and its H. r²SCAN and LAK are meta-GGAs, and HSE06 is a screened hybrid. A shift is a core electron's binding energy, as XPS sees it, less its element's mean in the perfect cell. An initial-state shift has no hole, and is that of the depth of r²SCAN's 1s level, for the metals too. A shift with the hole comes from the cost in total energy of taking an electron from one atom's O 1s, In 3d, Ga 2p or Zn 2p shell and out of the cell, while the valence electrons relax, without spin, and the atoms and the other core electrons are held. That cost less the 1s level's depth is set against its mean over eight O, or two atoms of that metal, drawn at random from the perfect cell, and the difference is added to the initial-state shift. A defect's cell is aligned with the perfect one on the levels of the half of the atoms that lie furthest from the defect. The atoms described are any hydroxyl's O, the nearest metal to any H on metal and, where electrons are trapped, the nearby metal or pair of metals whose spheres gain most s electrons in r²SCAN. Beside an H, those must also match the metals that hold the electrons in our DFT code. If that leaves no O or no metal, the most changed one is added, which is that within 4 Å whose 1s level the defect moves most, up or down. In, Ga and Zn count as bonded to O within 2.65, 2.35 and 2.5 Å, and to H within 2.45, 2.2 and 2.25, and H to O within 1.3.", "film's_making": "The film is modelled by 8 cubic, periodic and stoichiometric cells of 162 atoms, with no surface and no hydrogen of their own. A learned potential cooled each from a melt, at 30 K/ps from 1,900 to 700 K, at no pressure. Most compositions were cooled more slowly, but those like this one then tend to crystallise. r²SCAN relaxed the cells to zero pressure, though a cube keeps a shear stress of about 1 GPa, and aged them: it put a vacancy (neutral, and +2) or a proton at each O, or a hydride beside each metal atom, relaxed, undid that and relaxed again, and kept any form that was over 0.04 eV lower with no O–O or metal–metal bond. A wider search can still find lower ones. A sputtered or ALD film isn't made so, and its structure may differ.", "known_errors": "An initial-state shift can have the wrong sign beside a defect: in our first 450 or so defects, r²SCAN's hole added 0.4 to 1.0 eV at a hydroxyl, and took 0.3 to 1.0 eV from a metal with trapped electrons, 0.2 ± 0.1 from a hydride's metal and 0.1 ± 0.2 from an O beside a vacancy. Beside a charged defect that was alone, with no free carriers, the shifts would be roughly 0.2 eV higher for each positive charge and lower for each negative one, which can be 100% of them, and that isn't added. The few drawn atoms leave the zero of the shifts with a hole unsure by about 0.04 eV, or 8% of a shift of 0.5 eV. In five defects' cells, a cutoff of 600 eV or four k-points moved r²SCAN's shifts by at most 0.01 eV, or 2% of their mean size. Between gases, such shifts were within about 5% of those of PySCF with all electrons, though each metal had only two or three gases. No larger cell was tried, and no second code has repeated a film.", "lab_check": "Against hydroxyls' measured O 1s shifts in eight crystalline hydroxides and oxyhydroxides, r²SCAN's were 14% (0.16 eV) off on average, mostly too small, which passes our bar of 25%. LAK's and HSE06's were 12% off. In amorphous InGaZnO₄, ZnGa₂O₄ and ZnAl₂O₄, seven separations of O 1s from a metal's line, less the same in that metal's own oxide, were 92% (0.23 eV) off in r²SCAN, which misses that bar, though the sources themselves scatter by 0.1 to 0.3 eV. The shifts of metal–metal bonds in GaSe and InSe had the right sign and were 33% too small, but are too few for a test. No shift at a vacancy or a hydride was checked.", "series": "XPS shifts: oxygen vacancies in amorphous In–Ga–Zn oxide (In:Ga:Zn = 1:1:2)", "cell": {"name": "cell 5, site 159", "atoms_with_no_defect": "In18 Ga18 Zn36 O90", "side_Å": 12.83, "film's_density_g/cm³": 5.67}, "charge": "0", "metals_about_the_vacant_site_in_the_perfect_film": "Ga2Zn", "atoms_within_4_Å_of_the_defect_or_described_below,_by_their_numbers_in_this_cell,_xyz_in_Å": "the vacant site: 0.00 0.00 0.00; Ga 27: 1.16 -0.02 0.93; Ga 21: -1.28 0.69 0.96; Zn 63: -0.05 -1.55 -1.27; O 119: -2.10 -0.86 1.46; O 109: 2.14 -1.63 0.62; O 147: 0.19 2.79 -0.75; O 136: -2.37 1.67 -0.21; O 110: 2.63 1.19 0.90; O 122: 1.11 0.13 2.84; O 98: -1.72 -1.31 -2.19; O 137: -0.15 -3.23 -0.25; O 134: 2.32 1.02 -2.13; O 158: -1.22 1.79 2.53; O 76: 1.32 -1.63 -2.70; Zn 45: 0.84 2.31 -2.51; Ga 29: 1.22 -3.17 1.07; Zn 39: -1.82 0.41 -3.05; Ga 26: 3.50 1.30 -0.72; Zn 68: -1.62 3.50 -0.52", "atoms": [{"line": "O 1s of atom 122", "is": "the most changed O within 4 Å", "neighbours_(and_how_many_O_each_metal_has)": "Ga at 1.93 Å (3 O), Zn at 1.96 Å (4 O), In at 2.13 Å (5 O), Zn at 2.25 Å (5 O)", "from_the_defect_Å": 3.06, "in_the_perfect_film": "Ga at 1.86 Å (4 O), Zn at 1.97 Å (4 O), In at 2.15 Å (5 O), Zn at 2.31 Å (5 O)", "moved_from_there_Å": 0.06, "initial-state_shift_in_r²SCAN_eV": 0.05, "of_which_the_change_from_the_perfect_film_eV": -0.18, "shift_with_the_hole_eV": {"r²SCAN": -0.17, "LAK": -0.2, "HSE06": -0.18}}, {"line": "Ga 2p of atom 27", "is": "a metal with a share of the trapped electrons", "neighbours": "O at 1.90, 1.92 and 1.93 Å; nearest metal Ga at 2.54 Å", "from_the_defect_Å": 1.48, "in_the_perfect_film": "O at 1.80, 1.84, 1.85 and 1.86 Å; nearest metal In at 2.95 Å", "moved_from_there_Å": 0.35, "s_electrons_gained_in_r²SCAN": 0.1, "initial-state_shift_in_r²SCAN_eV": 0.28, "of_which_the_change_from_the_perfect_film_eV": 0.24, "shift_with_the_hole_eV": {"r²SCAN": -0.21, "LAK": -0.21, "HSE06": -0.24}}, {"line": "Ga 2p of atom 21", "is": "a metal with a share of the trapped electrons", "neighbours": "O at 1.82, 1.87 and 1.91 Å; nearest metal Ga at 2.54 Å", "from_the_defect_Å": 1.75, "in_the_perfect_film": "O at 1.81, 1.85, 1.88 and 1.89 Å; nearest metal Ga at 3.05 Å", "moved_from_there_Å": 0.18, "s_electrons_gained_in_r²SCAN": 0.05, "initial-state_shift_in_r²SCAN_eV": 0.09, "of_which_the_change_from_the_perfect_film_eV": 0.35, "shift_with_the_hole_eV": {"r²SCAN": -0.4, "LAK": -0.44, "HSE06": -0.44}}], "other_atoms_within_4_Å": {"columns": "the atom (and its neighbours), its distance from the defect in Å, its initial-state shift in r²SCAN, and the change in that from the perfect film, in eV", "rows": ["Zn 63 (3 O, was 4 O) 2.00 0.85 0.80", "O 119 (GaZn2) 2.70 -0.58 0.15", "O 109 (Ga2Zn) 2.77 0.33 -0.08", "O 147 (InZn2) 2.90 -0.54 0.11", "O 136 (Ga2Zn) 2.90 0.10 0.06", "O 110 (InGa2) 3.02 0.31 -0.15", "O 98 (Zn4) 3.08 0.15 0.14", "O 137 (Ga2Zn) 3.24 0.66 0.10", "O 134 (Ga2Zn) 3.32 0.33 0.00", "O 158 (GaZn3) 3.33 0.19 -0.10", "O 76 (Ga2Zn) 3.42 0.65 0.12", "Zn 45 (4 O) 3.51 0.05 0.03", "Ga 29 (4 O) 3.57 0.15 -0.05", "Zn 39 (3 O) 3.58 0.58 0.02", "Ga 26 (4 O) 3.80 0.26 -0.03", "Zn 68 (4 O) 3.89 -0.46 0.10"]}, "initial-state_shifts_in_r²SCAN_of_the_cell's_89_O": {"mean_change_from_the_perfect_film_of_the_11_within_4_Å_eV": 0.02, "greatest_eV": {"here": 0.76, "at_the_same_sites_in_the_perfect_film": 0.72}, "number_over_+0.8_eV": {"here": 0, "at_the_same_sites_in_the_perfect_film": 0}}, "mean_seconds_for_one_hole_on_16_vCPUs,_with_the_last_two_starting_from_r²SCAN's_orbitals": {"the start in PBEsol": 288, "r²SCAN": 427, "LAK": 530, "HSE06": 2896}, "run_times": ["r²SCAN ground state, with core levels and field gradients, in VASP, 2 runs (161 to 162 atoms): 559 to 622 s each on 16 vCPUs (AMD EPYC).", "single points with a core hole in r²SCAN, then LAK, then HSE06, in VASP, 3 runs (161 atoms): 3,662 to 4,812 s each on 16 vCPUs (AMD EPYC).", "LAK ground state, with core levels and field gradients, in VASP (161 atoms): 1,067 s on 16 vCPUs (Intel Xeon).", "HSE06 ground state, with core levels and field gradients, in VASP (161 atoms): 2,113 s on 16 vCPUs (Intel Xeon)."]}